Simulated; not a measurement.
{"formula": "Y3ScC2Te2", "space_group": "P3m1", "property": "electric field gradients and quadrupole couplings", "method": {"name": "r²SCAN", "program": "dft", "known_error": "In our tests on 74 crystals, 83 quadrupole couplings of various elements lay typically 10% from the measured ones, and within 25% four times in five, though small ones can be far off."}, "notes": ["The gradients are for atoms at rest. Vzz is the tensor's principal value of largest size. A coupling is the size of eQVzz/h, for the isotope's tabulated quadrupole moment Q (Stone, IAEA, INDC(NDS)-0833, 2021). A site's number counts its element's sites in the structure's order.", "Spin–orbit coupling is left out, which can move the gradients at and beside Te. In our tests it moved some heavy elements' by next to nothing, and Bi's in Bi₂Se₃ by over half."], "structure": {"cell": {"a": 3.793, "c": 13.735}, "sites": [["Y", "1a", 0, 0, 0], ["Y", "1a", 0, 0, 0.3212], ["Y", "1b", "1/3", "2/3", 0.5131], ["Sc", "1b", "1/3", "2/3", 0.8198], ["C", "1c", "2/3", "1/3", 0.4175], ["C", "1c", "2/3", "1/3", 0.906], ["Te", "1a", 0, 0, 0.6749], ["Te", "1b", "1/3", "2/3", 0.1608]], "relaxed_in": "r²SCAN", "starting_structure": "a calculated one from the Open Quantum Materials Database"}, "values": {"sites": {"Y1": {"Vzz_1e21_V_per_m2": 2.06, "asymmetry": 0.0}, "Y2": {"Vzz_1e21_V_per_m2": 1.25, "asymmetry": 0.0}, "Y3": {"Vzz_1e21_V_per_m2": 1.61, "asymmetry": 0.0}, "Sc": {"Vzz_1e21_V_per_m2": 0.47, "asymmetry": 0.0, "Vzz_axis": "along c", "isotope": "45Sc", "quadrupole_coupling_size_MHz": 2.51, "highest_NQR_line_MHz": 0.539}, "C1": {"Vzz_1e21_V_per_m2": 0.37, "asymmetry": 0.0}, "C2": {"Vzz_1e21_V_per_m2": 0.18, "asymmetry": 0.0}, "Te1": {"Vzz_1e21_V_per_m2": 8.0, "asymmetry": 0.0}, "Te2": {"Vzz_1e21_V_per_m2": 10.9, "asymmetry": 0.0}}}, "ground_state": {"method": "r²SCAN", "program": "dft", "energy_above_hull_meV_per_atom": 38, "magnetic_order": "none"}, "notes_on_the_results": {"notes": ["At Y1, Y2, Y3, C1, C2, Te1 and Te2, a coarser mesh of k-points may change the gradient by up to a quarter, or by 0.04 × 10²¹ V/m² where it is small."]}, "run_times": {"this_property": ["r²SCAN single point with electric field gradients, 2 runs (8 atoms): 12 s (1,445 k-points) and 22 s (2,904 k-points) on 16 vCPUs (AMD EPYC)."]}}